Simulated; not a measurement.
{"formula": "Sr4Zr4O11", "space_group": "P1", "property": "dielectric response", "method": {"name": "r²SCAN perturbation theory, at 0 K", "program": "dft", "known_error": "In our tests against measurements, in r²SCAN, electronic permittivities over 5, in transition metals' compounds, were typically 16% too high (12 crystals), and static ones over 40 were from 6 to 130% too high, the largest worst (8, mostly measured at room temperature)."}, "notes": ["In our tests on crystals that have gaps under 1.5 eV and no Pb or Bi, the electronic permittivity was up to 40% off.", "The indices and the reflectance, at normal incidence, hold well below the gap and above the vibrations, and the polarisability is by Clausius and Mossotti's relation. A single permittivity is a mean over directions, and the single index and the reflectance follow from the mean electronic permittivity. The principal indices are listed lowest first, and the birefringence is their spread.", "Tensors have x along a and y in the plane of a and b, and a Born tensor is that of the atom at its site's listed position, with a row for each direction of the field. An element's sites are numbered in the structure's order.", "The listed frequencies are harmonic, at Γ and transverse, with each degenerate set given once. Stability away from Γ wasn't calculated.", "The static permittivity is for a cell that keeps its shape, so it leaves out any part from a piezoelectric strain."], "caution": "Some of these results are doubtful; see the notes after them.", "values": {"static_permittivity": 47.2, "electronic_permittivity": 5.75, "ionic_permittivity": 41.5, "refractive_index": 2.4, "principal_refractive_indices": [2.304, 2.409, 2.477], "birefringence": 0.172, "reflectance_below_the_gap": 0.169, "electronic_polarisability_Å3_per_formula_unit": 40.7, "static_permittivity_tensor": [[42.3, 10.5, 3.1], [10.5, 48.1, 0.7], [3.1, 0.7, 51.2]], "electronic_permittivity_tensor": [[6.08, -0.12, 0.02], [-0.12, 5.85, 0.03], [0.02, 0.03, 5.31]], "born_charges_e": [{"site": "Sr1", "mean": 2.54, "tensor": [[2.6, 0.01, -0.21], [-0.02, 2.53, -0.2], [-0.14, -0.12, 2.5]]}, {"site": "Sr2", "mean": 2.42, "tensor": [[2.48, -0.11, 0.16], [-0.11, 2.38, 0.17], [0.09, 0.15, 2.41]]}, {"site": "Sr3", "mean": 2.41, "tensor": [[2.51, 0.04, -0.13], [0.1, 2.33, -0.08], [-0.02, 0.01, 2.39]]}, {"site": "Sr4", "mean": 2.47, "tensor": [[2.52, 0.19, 0.11], [0.2, 2.43, 0.11], [0.14, 0.13, 2.47]]}, {"site": "Zr1", "mean": 5.39, "tensor": [[5.48, 1.11, -0.8], [0.52, 5.47, 0.16], [0.56, 0.12, 5.22]]}, {"site": "Zr2", "mean": 6.14, "tensor": [[5.93, 0.27, 0.48], [-0.24, 5.78, 0.11], [-0.37, -0.14, 6.71]]}, {"site": "Zr3", "mean": 5.4, "tensor": [[5.62, 0.38, 0.81], [0.89, 5.43, 0.12], [-0.51, 0.31, 5.16]]}, {"site": "Zr4", "mean": 6.19, "tensor": [[5.89, -0.27, -0.47], [0.18, 5.9, -0.13], [0.4, -0.09, 6.77]]}, {"site": "O1", "mean": -2.91, "tensor": [[-1.9, 0.05, -0.03], [0.22, -1.77, -0.06], [0.29, -0.3, -5.06]]}, {"site": "O2", "mean": -2.84, "tensor": [[-3.09, -1.36, 0.02], [-1.27, -3.33, -0.09], [0.05, -0.1, -2.11]]}, {"site": "O3", "mean": -3.0, "tensor": [[-3.22, -2.49, -0.02], [-1.38, -4.29, 0.09], [0.01, -0.04, -1.49]]}, {"site": "O4", "mean": -2.86, "tensor": [[-3.15, 1.38, 0], [1.39, -3.18, -0.08], [-0.03, -0.15, -2.24]]}, {"site": "O5", "mean": -2.92, "tensor": [[-1.87, 0.08, 0.11], [0.1, -1.78, 0.06], [-0.37, 0.36, -5.09]]}, {"site": "O6", "mean": -2.87, "tensor": [[-2.03, 0.04, -0.02], [-0.09, -1.78, 0.02], [0.22, -0.26, -4.79]]}, {"site": "O7", "mean": -3.77, "tensor": [[-4.62, 1.92, 0.06], [2.03, -4.61, 0.03], [-0.05, 0.01, -2.09]]}, {"site": "O8", "mean": -3.07, "tensor": [[-3.46, 1.28, 0], [1.31, -3.41, -0.02], [0, -0.09, -2.34]]}, {"site": "O9", "mean": -3.06, "tensor": [[-4.43, -1.36, -0.04], [-2.44, -3.27, 0.02], [0.04, 0.04, -1.48]]}, {"site": "O10", "mean": -2.83, "tensor": [[-3.28, -1.26, 0], [-1.38, -3.14, -0.08], [0, -0.04, -2.07]]}, {"site": "O11", "mean": -2.84, "tensor": [[-1.97, 0.11, -0.02], [-0.01, -1.71, -0.16], [-0.31, 0.22, -4.85]]}], "infrared_active_frequencies_cm-1": [75, 85, 94, 97, 102, 110, 115, 120, 123, 126, 128, 130, 136, 140, 142, 148, 157, 168, 185, 192, 195, 204, 207, 215, 224, 232, 241, 249, 250, 260, 266, 299, 304, 305, 316, 317, 323, 349, 356, 379, 399, 417, 433, 452, 467, 481, 486, 490, 503, 544, 550, 712, 714, 781], "permittivity_that_each_adds": [1.3, 1.3, 0.11, 2.53, 2.27, 3.07, 1.35, 0.18, 0.58, 2.77, 0.8, 1.34, 0.42, 0.18, 1.29, 0.29, 0.6, 0.11, 1.68, 3.24, 2.62, 3.44, 1.55, 0.97, 0.77, 0.81, 0.65, 0.72, 0.38, 0.25, 0.06, 0.19, 0.2, 0.13, 0.38, 0.36, 0.21, 0.13, 0.05, 0.01, 0.03, 0.02, 0.11, 0.02, 0.14, 0.14, 0.6, 0.63, 0.49, 0.0, 0.0, 0.02, 0.01, 0.0], "other_optical_frequencies_cm-1": [], "highest_polar_longitudinal_frequency_cm-1": 782}, "structure": {"cell": {"a": 5.814, "b": 5.828, "c": 8.22, "alpha": 89.85, "beta": 89.99, "gamma": 90.02}, "sites": [["Sr", "1a", 0, 0, 0], ["Sr", "1a", 0.0069, 0.0442, 0.499], ["Sr", "1a", 0.5013, 0.5521, 0.4999], ["Sr", "1a", 0.5124, 0.4985, 0.0065], ["Zr", "1a", 0.0032, 0.5232, 0.7533], ["Zr", "1a", 0.0079, 0.5227, 0.2521], ["Zr", "1a", 0.5043, 0.0225, 0.7543], ["Zr", "1a", 0.5052, 0.0242, 0.253], ["O", "1a", 0.0782, 0.5422, 0.0039], ["O", "1a", 0.2235, 0.8064, 0.2934], ["O", "1a", 0.2296, 0.7948, 0.7117], ["O", "1a", 0.2938, 0.31, 0.289], ["O", "1a", 0.4327, 0.0345, 0.0045], ["O", "1a", 0.5735, 0.014, 0.5061], ["O", "1a", 0.7272, 0.7453, 0.7972], ["O", "1a", 0.7224, 0.7385, 0.2227], ["O", "1a", 0.7749, 0.2488, 0.7937], ["O", "1a", 0.7926, 0.2374, 0.2154], ["O", "1a", 0.9391, 0.5, 0.5057]], "relaxed_in": "r²SCAN", "starting_structure": "a calculated one from the Open Quantum Materials Database"}, "ground_state": {"method": "r²SCAN", "program": "dft", "energy_above_hull_meV_per_atom": 58, "magnetic_order": "none"}, "notes_on_the_results": {"notes": ["The k-mesh may be coarse for the vibrations. It wasn't refined further, since a small error in their forces would change the static permittivity by under 4%.", "The least direct gap is only 0.70 eV in r²SCAN, whose gaps are usually too narrow, so the electronic permittivity and the figures that grow with it may be too large. In our tests r²SCAN's ε∞ was 7% above measurement in GaAs, but 29% in Cu₂O, whose band edge has d states.", "Of the 41.5 that the ions add to the mean permittivity, 3.44 comes from the vibration at 204 cm⁻¹ (kinetic energy 58% O and 39% Zr). The lowest vibration that adds 0.1 or more is at 75 cm⁻¹ (58% Sr and 37% O), and adds 1.30. The polar vibrations' mean frequency, weighted by what each adds and taken over inverse squares, is 137 cm⁻¹.", "The lowest optical vibration's kinetic energy is 58% Sr and 37% O, and the highest one's 100% O.", "The remaining notes are on the crystal's structure and ground state.", "At its size, the gap in r²SCAN is typically 20 to 40% too narrow, by our tests, and can be under half the real one."]}, "run_times": {"this_property": ["r²SCAN DFPT Γ-point phonons, permittivity and Born charges with their ground state (19 atoms, 150 k-points, further k-points of its own for the field's response): 6.9 min on 16 vCPUs (Intel Xeon)."]}}